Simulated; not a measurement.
{"formula": "LiAsF6", "space_group": "R-3", "property": "point defect", "of": {"defect": "interstitial F"}, "method": {"name": "DD-RSH-CAM supercell at one k-point, with the atoms held where r²SCAN left them after a search in PBEsol, and corrected for its size", "program": "VASP 6.6.1, with our DFT code for the band gap and the permittivities, and pydefect 0.10.1 for the correction"}, "notes": ["Charges from +1 to −1 were calculated, in a supercell of 64 atoms whose images lie 9.9 Å apart. There, at one mean-value k-point, away from Γ, VASP relaxed nine defect structures with PBEsol, and then, with r²SCAN, the best at each charge that the defect held. A relaxation stops, often at its first step in the second functional, once it is predicted to gain under 4 meV more in the first or 8 meV in the second, and that gain is counted. One that runs out of steps may have up to 50 meV left. The size correction (after Kumagai and Oba) uses a static permittivity of 4.9 to 5.4 by axis.", "Each charge's spin was chosen at a k-point that splits degenerate levels, and in PBEsol unless another came close there, so a higher one may be the true one. Only its likeliest places were calculated, so a lower one may have been missed. Only the nearest neighbours are listed, so longer bonds may be left out.", "The remaining notes are on the crystal's structure and ground state.", "The gap of a halide in r²SCAN is typically 25 to 35% too narrow, by our tests."], "caution": "Some of these results are doubtful; see the notes after them.", "structure": {"cell": {"a": 4.943, "c": 13.069}, "sites": [["Li", "3a", 0, 0, 0], ["As", "3b", 0, 0, 0.5], ["F", "18f", 0.0289, 0.4009, 0.2435]], "relaxed_in": "r²SCAN", "starting_structure": "a calculated one from the Materials Project"}, "values": {"host_band_gap_eV": 13.55, "stable_charges": [1, 0, -1], "transition_levels": [{"charges": "+1/0", "above_valence_band_eV": 2.77, "below_conduction_band_eV": 10.78}, {"charges": "0/-1", "above_valence_band_eV": 9.07, "below_conduction_band_eV": 4.48}]}, "ground_state": {"method": "r²SCAN", "program": "our DFT code", "energy_above_hull_meV_per_atom": 0, "magnetic_order": "none"}, "repeats": [{"of": "the study of a defect in DD-RSH-CAM", "report": ["Our DFT code repeated one DD-RSH-CAM run for each charge that counts, on the structure that was picked from VASP's runs, with its own PAW files. Counting from the valence-band top, it has (+1/0) at 2.76 eV (2.77 eV); (0/−1) at 9.03 eV (9.07 eV). VASP's values are in brackets. The gap, the step from the supercell's k-point to the true valence-band top and the permittivity weren't repeated. Our DFT code's orbitals weren't examined, so VASP's runs decide which states count."], "run_times": {"this_calculation": ["Our DFT code, DD-RSH-CAM single point, 4 runs (1 k-point): from 2.2 min (65 atoms, charged cell) to 5.8 min (65 atoms, spin-polarised) on 16 vCPUs (Intel Xeon), summing to 13 min.", "pydefect, finite-size charge corrections, 2 runs: 2 s each on 4 vCPUs (AMD EPYC).", "Our DFT code, r²SCAN single point with band energies (8 atoms, 6×6×6 k-mesh, bands at 26 k-points): 11 s on 4 vCPUs (Intel Xeon).", "Together these used 3.5 vCPU-hours."]}}], "notes_on_the_results": {"notes": ["VASP then ran DD-RSH-CAM on three of the defect's structures and on the perfect cell, with the atoms held. Those are the states that were stable in r²SCAN or might become so, and the hybrid hasn't tested any other charge. The valence-band top is the perfect cell's highest level, moved by r²SCAN's step from its k-point to the true top, and the gap of 13.6 eV is DD-RSH-CAM's by our DFT code. DD-RSH-CAM's share of exact exchange falls from 100% at short range to 50% at long range, which is the inverse of the crystal's electronic permittivity, and is half way between at 0.3 Å.", "As the Fermi level rises through the gap, the defect's charge goes from +1 to 0, then −1. (+1/0) lies 2.77 eV above the valence-band top and 10.78 eV below the conduction-band bottom. (0/−1) lies 9.07 eV above the valence-band top and 4.48 eV below the conduction-band bottom.", "Counting from the valence-band top, the study from r²SCAN's energies, in HSE06's gap of 8.4 eV, has (+1/0) at 1.57 eV; (0/−1) at 4.83 eV. That puts (+1/0) 6.81 eV and (0/−1) 3.55 eV below HSE06's conduction-band bottom.", "At a charge of −1, it has 1 As at 1.86 Å, 1 Li at 1.91 Å and 2 F at 2.15 to 2.18 Å, and one F atom has moved 1.1 Å away from it. At a charge of 0, with one unpaired electron and 91% of the atoms' spin on one F, it has 2 F at 2.05 Å. At a charge of +1, it has 2 F at 1.68 to 1.73 Å.", "At a charge of +1, DD-RSH-CAM leaves a force of 2.5 eV/Å, net of any in the perfect cell, on an atom, so that state might gain up to some tenths of an eV by relaxing.", "In the study in r²SCAN, the last hole at a charge of +1 is bound hardly more deeply, if at all, than one that traps itself in the perfect crystal, which gains 1.85 eV with its self-interaction avoided. So it may belong or pass to the host, and that charge may not be stable. In our tests on seven alkali halides, DD-RSH-CAM's gap was within 0.45 eV of the measured one in five, and 0.8 and 1.3 eV too wide in the two fluorides. So this gap may be too wide, and levels may lie nearer one edge or both than is given."], "on_the_method": {"known_error": "This sort of defect wasn't checked systematically, but donors' levels deeper than 0.1 eV were 0.4 eV from measured ones on average, and anion vacancies' 0.2 eV."}}, "run_times": {"this_property": ["Our DFT code, r²SCAN DFPT permittivity and Born charges with their ground state (8 atoms, 100 k-points, further k-points of its own for the field's response): 10 s on 4 vCPUs (AMD EPYC).", "Our DFT code, RPA@r²SCAN dielectric matrix at one q-point with its ground state (8 atoms, 9 k-points, 827 empty bands, 150 eV screening cutoff): 22 s on 4 vCPUs (Intel Xeon).", "Our DFT code, DD-RSH-CAM single point (8 atoms, 4×4×4 k-mesh): 17 s on 16 vCPUs (Intel Xeon).", "Our DFT code, DD-RSH-CAM's screened stand-in single point with band energies (8 atoms, 4×4×4 k-mesh, bands at 2 k-points): 18 s on 16 vCPUs (Intel Xeon).", "Our DFT code, r²SCAN single point (8 atoms, 100 k-points): 5 s on 4 vCPUs (Intel Xeon).", "Our DFT code, HSE06 single point with band energies (8 atoms, 4×4×4 k-mesh, bands at 2 k-points): 12 s on 16 vCPUs (Intel Xeon).", "Our DFT code, r²SCAN single point with band energies (8 atoms, 6×6×6 k-mesh, bands at 4 k-points): 7 s on 4 vCPUs (Intel Xeon).", "Our DFT code, r²SCAN DFPT Γ-point phonons, permittivity and Born charges with their ground state (8 atoms, 100 k-points, further k-points of its own for the field's response): 9 s on 16 vCPUs (AMD EPYC).", "pydefect, finite-size charge corrections, 11 runs: 2 to 3 s each on 4 vCPUs, summing to 30 s.", "Its runs, timed or not, include those on the perfect crystal, and the semilocal search for the defect's structures."]}}